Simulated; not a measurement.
{"formula": "TiO2", "space_group": "P4_2/mnm", "property": "relaxed structure and ground state", "method": {"name": "r²SCAN+D4", "program": "dft", "in_general": "The crystal is relaxed with density functional theory in a plane-wave PAW code, using r²SCAN+D4, with spin. That is r²SCAN, a meta-GGA functional, with the D4 correction for dispersion forces. DFT starts from a learned potential's guess (PET-MAD or PET-OMat) where that lies near the starting structure, and from the starting structure too where the guess goes far. A few collinear magnetic orders are tried wherever a moment survives, and the relaxation keeps the starting symmetry unless such an order lowers it. All this is at 0 K, for perfectly ordered crystals, without zero-point energy, spin–orbit coupling or a Hubbard U. D4 adds an attraction between pairs of atoms, whose strength goes by their elements, their numbers of neighbours and their estimated charges, and a term for triples. For many elements the pairs' strength can change abruptly with the number of neighbours, which put steps of up to 40 meV per atom in the energies of their measured crystals as we scaled the cells. Such steps turned up with Be, Na, Mg, K, Ca, Cr, Mn, Fe, Co, Ni, Rb, Sr, Tc, Ru, Pd, In, Sn, Cs, Ba, Eu, Re, Os, Tl and Pb, though seldom with some of them. Smaller ones, of up to about 7 meV per atom, also turned up with some of the other elements, most often Mo and W."}, "structure": {"cell": {"a": 4.584, "c": 2.95}, "sites": [["Ti", "2a", 0, 0, 0], ["O", "4f", 0.3044, 0.3044, 0]], "relaxed_in": "r²SCAN+D4", "starting_structure": "a measured one from the Crystallography Open Database", "before_relaxation": {"space_group": "P4_2/mnm", "cell": {"a": 4.592, "c": 2.957}, "sites": [["Ti", "2a", 0, 0, 0], ["O", "4f", 0.305, 0.305, 0]]}}, "values": {"volume_Å3_per_atom": 10.33, "density_g_per_cm3": 4.28, "formation_energy_eV_per_atom": -3.371, "band_gap_eV": 2.23, "least_direct_gap_eV": 2.23, "magnetic_order": "none"}, "measured": ["Measured at 300 K: a = 4.592 Å and c = 2.957 Å (Swope et al., American Mineralogist 80, 448, 1995; COD 9001681). The relaxed volume is 0.6% smaller. In the measured cell, the relaxed fractional coordinates put every atom within 0.01 Å of its measured place."], "notes_on_the_results": {"notes": ["Relaxed TiO₂: space group P4_2/mnm, 6 atoms in the primitive cell, 10.33 Å³ per atom, 4.28 g/cm³", "Neighbours: Ti has 6 O (4 at 1.94 and 2 at 1.97 Å) [TiO₆ octahedron, angles 81 to 99°]. O has 3 Ti (2 at 1.94 and 1 at 1.97 Å). The shortest Ti–Ti distance is 2.95 Å.", "Formation energy: −3.371 eV per atom, from ω-Ti (space group P6/mmm; r²SCAN+D4 puts this form 18 meV per atom lower than hcp Ti) and O₂ molecules.", "Magnetism: no moments survive from a start with parallel spins.", "Band gap (r²SCAN+D4): 2.23 eV, direct, at Γ."]}, "run_times": {"this_calculation": ["r²SCAN+D4 single point, 2 runs (6 atoms): 3 s (576 k-points) and 5 s (144 k-points, spin-polarised) on 4 vCPUs (Intel Xeon).", "r²SCAN+D4 relaxation (6 atoms, 144 k-points, 6 steps): 8 s on 4 vCPUs (Intel Xeon).", "r²SCAN+D4 single point with band energies, 2 runs (6 atoms, 144 k-points): 2 s (bands at 13 k-points) and 4 s (bands at 106 k-points) on 4 vCPUs.", "Together these used 88 vCPU-seconds."]}}